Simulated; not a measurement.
{"fragment": "SiF4", "formula": "SiF4", "face": "tetragonal MoSi₂(112)", "about": "Part of a network of reactions for the thermal atomic layer deposition of MoSi2 on itself. The slab was cut from the crystal at rev-vdW-DF2's lattice (a = 3.215, c = 7.867 Å), and is 8.3 Å thick, with its lowest 57% of atoms held and Si outermost. In rev-vdW-DF2 it had the lowest surface energy of 19 endings of 9 low-index faces that aren't polar, each in its smallest cell, at chemical potentials midway between those of the film's equilibria with its two neighbouring solids. In rev-vdW-DF2's tests of this slab with Cl, CO and an adatom, a finer k-mesh than the energies' moved an energy of adsorption by up to 0.02 eV (1.8%), a wider cell (where the site was the same) by 0.03 eV (2.3%), and more held layers by 0.09 eV (7.4%), where the percentages are of those energies' mean size. Its outer atoms shift off their symmetric places, in patterns that lie within 0.02 eV a cell of one another. The film is taken to be this form of the crystal, though it may grow in another, or be amorphous.", "method": "Plane-wave PAW DFT. rev-vdW-DF2 made the structures and vibrations, from starts that learned potentials proposed, and r²SCAN+rVV10, optB88-vdW and RPBE are single points on those structures. optB88-vdW is close kin to rev-vdW-DF2, so their agreement shows little, and RPBE has no dispersion, so it binds large fragments too weakly. A star marks what is adsorbed. Each fragment is alone in its cell on a clean face, where a film that grows is crowded and rough. Energies are electronic, with no zero-point energy unless they say so. The slab is Mo24Si60, with its lowest 48 atoms held, in a cell of 1.24 nm² by 27.5 Å, with a dipole correction. Its k-mesh is 2×2 shifted for structures and 3×3 for energies, which are extrapolated from a Gaussian smearing of 0.2 eV. Each energy had a search for lower electronic states. rev-vdW-DF2's also tested for a magnet, and the other methods have spin only where it found one. Free molecules and solids were relaxed in rev-vdW-DF2 too, in cells and meshes of their own, and each method has one cutoff for them and the slab. Atoms count as bonded within 1.22 times the sum of their covalent radii plus 0.1 Å, and hollows of different stacking aren't told apart. Wavenumbers are with the slab held still, so by the reduced mass the stretch of a bond to one of its atoms is too low, by up to about half where that atom is much the lighter.", "search": "The learned potential PET-MAD relaxed 64 starts, which were made by bringing the free molecule down onto the face, so a form that lies behind a barrier isn't among them. It then tried 32 changes to the lowest. Another learned potential relaxed 96 more starts. DFT relaxed 5 of the proposed structures.", "known_errors": ["Against 9 binding energies of H, O and small molecules on Ru, Rh and Ir, derived from measurements, the mean absolute error was 0.33 eV (29% of the mean size) in rev-vdW-DF2, 0.49 (43%) in r²SCAN+rVV10, 0.33 (29%) in optB88-vdW and 0.29 (25%) in RPBE. In rev-vdW-DF2, all of them were too strong. RPBE's error is mostly that of NH₃ and two alkanes, which it binds too weakly or not at all. In rev-vdW-DF2, 7 differences between them of over 0.2 eV (0.61 on average) were 25% off, and 100% had the right sign. So rev-vdW-DF2 missed our pass mark (0.2 eV and 25%, with differences under 50% off and 85% right in sign). Trends between faces are barely tested. No measured case had a halogen, a precursor or a large ligand, or was on Mo or a compound.", "A random 75 early fragments were searched again, about three times as hard and from another seed. In rev-vdW-DF2 that found a state over 0.1 eV lower (3% of a mean formation energy) in 6 of them, by at most 0.8 eV. The larger ones among them had had about 50 to 65 starts on PET-MAD, where later ones have 112."], "adsorption_energy_eV": {"reaction": "SiF4(g) → SiF4*", "rev-vdW-DF2": -0.22, "r²SCAN+rVV10": -0.26, "optB88-vdW": -0.29, "RPBE": 0.08, "range": "0.37 eV, 174% of their mean size (0.07 eV without RPBE)", "signs": "differ, but only by RPBE's"}, "formation_energy_eV": {"reaction": "4 HF(g) + SiH4(g) → SiF4* + 4 H2(g)", "rev-vdW-DF2": -5.37, "r²SCAN+rVV10": -5.8, "optB88-vdW": -5.65, "RPBE": -4.56, "range": "1.24 eV, 23% of their mean size (0.43 eV without RPBE)", "signs": "agree"}, "desorption": {"about": "Whole, by detailed balance with an ideal gas, assuming that every collision sticks with no barrier, on 15 sites a nm². It may react sooner. The adsorbate's atoms vibrate harmonically on a rigid slab, with imaginary modes and those under 50 cm⁻¹ raised to that, which understates the entropy of what is loosely bound.", "°C": [200, 300, 400], "rev-vdW-DF2_zero_point_change_on_adsorbing_eV": 0.02, "free_energy_of_adsorption_at_10_Pa_eV": {"rev-vdW-DF2": [0.86, 1.07, 1.27], "r²SCAN+rVV10": [0.81, 1.02, 1.22], "optB88-vdW": [0.78, 0.99, 1.2]}, "log10_rate_constant_per_s": {"rev-vdW-DF2": [13.0, 13.2, 13.3], "r²SCAN+rVV10": [12.5, 12.8, 13.0], "optB88-vdW": [12.3, 12.6, 12.8], "range": [0.7, 0.6, 0.5]}, "unbound_at_this_structure_or_too_weakly_bound_for_a_rate_in": ["RPBE"]}, "in_rev-vdW-DF2": {"bonded": "no bond to the slab", "bonds_to_the_slab_Å": "none, and the nearest contact is 3.38 Å", "own_bonds_Å": {"F1–Si2": 1.57, "Si2–F3": 1.57, "Si2–F4": 1.57, "Si2–F5": 1.57}, "bader_charge_e": -0.05, "bader_charges_e": {"F1": -0.84, "Si2": 3.31, "F3": -0.85, "F4": -0.85, "F5": -0.83}, "work_function_eV": {"clean": 4.58, "with_it": 4.57}, "largest_move_of_a_slab_atom_Å": 0.03, "wavenumbers_cm-1": "8 9 15 31 37 38 249 250 360 364 365 753 973 978 982", "structure_Å": "F1 0.00 0.00 3.15; Si2 -1.29 0.84 3.47; F3 -1.14 2.30 2.90; F4 -2.56 0.15 2.84; F5 -1.48 0.92 5.03"}, "run_times": ["a search for a fragment's poses with the learned potential PET-MAD (89 atoms): 255 s on 16 vCPUs (AMD EPYC).", "relaxations with a learned potential, and not DFT (89 atoms): 14 s on one shared H100.", "rev-vdW-DF2 relaxation of a slab, 6 runs (84 to 89 atoms): 23 to 198 s each on 16 vCPUs (AMD EPYC).", "rev-vdW-DF2 single point on a slab, with a search for lower electronic states, 3 runs (84 to 89 atoms): 18 to 219 s each on 16 vCPUs (AMD EPYC).", "r²SCAN+rVV10 single point on a slab, with a search for lower electronic states, 2 runs (84 to 89 atoms): 123 to 152 s each on 16 vCPUs (AMD EPYC).", "optB88-vdW single point on a slab, with a search for lower electronic states, 2 runs (84 to 89 atoms): 31 to 34 s each on 16 vCPUs (AMD EPYC).", "RPBE single point on a slab, with a search for lower electronic states, 2 runs (84 to 89 atoms): 23 to 32 s each on 16 vCPUs (AMD EPYC).", "rev-vdW-DF2 force constants of an adsorbate by finite differences in the DFT code (89 atoms): 315 s on 16 vCPUs (AMD EPYC)."]}